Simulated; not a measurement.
{"formula": "LiSmCu2P2", "space_group": "P-3m1", "property": "Seebeck coefficient against doping and temperature", "of": {"carriers": "electrons"}, "method": {"name": "Boltzmann equation at a constant relaxation time, on HSE06's bands without spin–orbit coupling, as our own script fitted them to its levels and r²SCAN's", "program": "Our DFT code and BoltzTraP2 26.3.1", "known_error": "In our tests on five undoped semimetals at 300 K, it had the wrong sign in two, and missed the measured coefficients by 8 to 79 μV/K, while it gave another, Fe₂VAl, a false gap of about 1 eV. In later tests with our DFT code on ScAs and WSi₂, whose bands overlap by over 1 eV, it had the right signs, and missed their small coefficients by up to 7 μV/K. Our only test on a doped crystal whose bands overlap by over 0.1 eV in r²SCAN was Cu₃SbSe₄, which is really a semiconductor, and there it missed measured coefficients by up to 370 μV/K. Those tests were with spin–orbit coupling."}, "notes": ["Each mass is that of one parabolic band with as many electrons and the same conductivity or Seebeck coefficient. Those are of the electrons alone, and count the undoped crystal's own among them.", "The values without an axis are for grains of all orientations side by side.", "While one sign of carrier conducts, the coefficient depends on how the relaxation time changes with energy, and not on its length. The second set of values has scattering in proportion to the density of states, which in doped crystals missed measurements by more, nearly always falling short, and sometimes had the wrong sign. Among undoped semimetals it had the measured sign in CoSi, NbP, NbAs, TaAs and ScAs, but on r²SCAN's bands not in Fe₂VAl.", "Doping only moves the Fermi level in the static crystal's bands, which is crude at 10²¹ per cm³. Phonon drag and polarons are left out, and whether the crystal can be so doped or so heated isn't calculated.", "The remaining notes are on the crystal's structure and ground state.", "Sm is calculated as trivalent, with its 4f electrons held in the core, so their moment and levels are left out. Its PAW file is pslibrary's, regenerated with an added f projector that was set by agreement with VASP."], "caution": "Some of these results are doubtful; see the notes after them.", "values": {"net_doping_per_cm3": [1e+18, 1e+19, 1e+20, 1e+21], "seebeck_coefficient_microvolt_per_K": {"300 K": [-9, -9, -10, -15], "600 K": [-14, -14, -18, -28], "900 K": [-14, -15, -20, -39]}, "seebeck_coefficient_with_scattering_by_density_of_states_microvolt_per_K": {"300 K": [-8, -8, -7, -4], "600 K": [-13, -13, -12, -5], "900 K": [-14, -14, -14, -6]}, "seebeck_coefficient_by_axis_microvolt_per_K": {"a": {"300 K": [-1, -1, -3, -17], "600 K": [1, 1, -4, -31], "900 K": [6, 5, -2, -43]}, "c": {"300 K": [-21, -21, -21, -12], "600 K": [-37, -38, -38, -24], "900 K": [-46, -46, -48, -34]}}, "conductivity_over_relaxation_time_1e18_per_ohm_m_s": {"300 K": [59, 60, 62, 100], "600 K": [61, 61, 64, 100], "900 K": [65, 65, 67, 100]}, "conductivity_over_relaxation_time_by_axis_1e18_per_ohm_m_s": {"a": {"300 K": [54, 54, 55, 81], "600 K": [56, 56, 57, 82], "900 K": [60, 60, 60, 84]}, "c": {"300 K": [69, 70, 77, 150], "600 K": [71, 72, 78, 150], "900 K": [74, 75, 80, 140]}}, "undoped_seebeck_coefficient_microvolt_per_K": {"300 K": -9, "600 K": -14, "900 K": -14}, "undoped_seebeck_coefficient_with_scattering_by_density_of_states_microvolt_per_K": {"300 K": -8, "600 K": -13, "900 K": -14}, "undoped_seebeck_coefficient_by_axis_microvolt_per_K": {"a": {"300 K": -1, "600 K": 2, "900 K": 6}, "c": {"300 K": -21, "600 K": -37, "900 K": -45}}, "undoped_conductivity_over_relaxation_time_1e18_per_ohm_m_s": {"300 K": 59, "600 K": 61, "900 K": 65}, "undoped_conductivity_over_relaxation_time_by_axis_1e18_per_ohm_m_s": {"a": {"300 K": 54, "600 K": 56, "900 K": 60}, "c": {"300 K": 69, "600 K": 71, "900 K": 74}}, "undoped_carriers_of_each_sign_per_cm3": {"300 K": 2.1e+20, "600 K": 2.3e+20, "900 K": 2.6e+20}, "fermi_level_above_the_conduction_band_bottom_eV": {"300 K": [0.26, 0.26, 0.3, 0.59], "600 K": [0.26, 0.26, 0.3, 0.58], "900 K": [0.26, 0.26, 0.3, 0.58]}, "conductivity_mass_in_electron_masses": {"300 K": [0.17, 0.17, 0.18, 0.28], "600 K": [0.18, 0.18, 0.19, 0.28], "900 K": [0.19, 0.19, 0.2, 0.29]}, "seebeck_mass_in_electron_masses": {"300 K": [0.43, 0.43, 0.44, 0.53], "600 K": [0.45, 0.45, 0.46, 0.54], "900 K": [0.47, 0.47, 0.47, 0.55]}, "highest_power_factor_over_relaxation_time_1e10_W_per_m_K2_s": {"300 K": 2.2, "600 K": 7.8, "900 K": 16}, "doping_at_that_power_factor_per_cm3": {"300 K": 1e+21, "600 K": 1e+21, "900 K": 1e+21}, "seebeck_coefficient_at_that_power_factor_microvolt_per_K": {"300 K": -15, "600 K": -28, "900 K": -39}, "overlap_of_these_bands_eV": 0.58}, "structure": {"cell": {"a": 3.991, "c": 6.677}, "sites": [["Li", "1a", 0, 0, 0], ["Sm", "1b", 0, 0, 0.5], ["Cu", "2d", "1/3", "2/3", 0.1643], ["P", "2d", "1/3", "2/3", 0.769]], "relaxed_in": "r²SCAN", "starting_structure": "a calculated one from the Materials Project"}, "ground_state": {"method": "r²SCAN", "program": "our DFT code", "energy_above_hull_meV_per_atom": 0, "magnetic_order_without_4f_moments": "none"}, "notes_on_the_results": {"notes": ["The bands are r²SCAN's, corrected by a fit to HSE06's own levels at 61 k-points. Near the edges the fit misses a point that is left out of it by about 1 meV, on average.", "The bands have an overlap of 0.58 eV, against an overlap of 0.75 eV in r²SCAN. A narrow gap or an overlap can change much with the method, and these results with it. The 4f electrons of Sm are held in the core. That leaves out their moments, which would scatter the carriers, and their levels, which may lie in the gap and trap them.", "Within 0.3 eV of their bottom, the conduction bands have minima at L (3 valleys). Valleys with a barrier of under 15 meV between them count as one.", "These bands leave out spin–orbit coupling, which our DFT code can't give with the PAW files that we made to hold 4f in the core. It would change the coefficient wherever it splits or moves a band's edge. In VASP's r²SCAN, the bands have an overlap of 0.74 eV with it, and an overlap of 0.74 eV without.", "BoltzTraP2 interpolated the bands from 742 k-points that symmetry leaves distinct, and misses further points in and around the overlap by about 5 meV.", "If the real crystal has a gap, even HSE06 may leave it too narrow or closed, since the structure was relaxed without one, which can move the bonds that set it.", "The undoped crystal's own electrons and holes change the coefficient by 10 μV/K or more up to 10²⁰ per cm³ at 300 K, up to 10²⁰ at 600 K and up to 10²⁰ at 900 K, and the second set's often at heavier doping and lower temperature too. Those values hang on the overlap, and on giving electrons and holes the same relaxation time.", "The undoped values hang on the overlap, and the coefficient above all on the assumption that electrons and holes have the same relaxation time.", "The highest power factor is sought among the dopings of 10¹⁷ to 10²¹ per cm³ that give the coefficient the carriers' own sign, and leave the Fermi level within 0.5 eV of the overlap. At 300, 600 and 900 K it is still rising at one of those limits. At 300, 600 and 900 K its coefficient is under 100 μV/K in size, so the carriers' own conduction of heat would leave a poor thermoelectric."]}, "run_times": {"this_property": ["Our DFT code, r²SCAN single point with band energies, 7 runs (6 atoms, 648 k-points): from 10 s (bands at 13 k-points) to 20 s (bands at 255 k-points) on 4 vCPUs (AMD EPYC), summing to 1.7 min.", "Gaussian-process model of a hybrid's correction to the bands, 3 runs: 2 s each on 4 vCPUs (AMD EPYC), summing to 6 s.", "Our DFT code, HSE06 single point with band energies, 2 runs (6 atoms, 81 k-points, light settings): 66 s (bands at 20 k-points) and 2.0 min (bands at 28 k-points) on 16 vCPUs (AMD EPYC).", "BoltzTraP2, band interpolation and Boltzmann transport (6 atoms, 6 bands, 742 irreducible k-points): 43 s on 4 vCPUs (AMD EPYC).", "BoltzTraP2, band interpolation and search for valleys (6 atoms, 6 bands, 742 irreducible k-points): 38 s on 4 vCPUs (AMD EPYC).", "Together these used 63 vCPU-minutes."]}}